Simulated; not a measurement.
{"formula": "ZnFe5O8", "space_group": "I-4m2", "property": "magnetic ordering temperature, exchange couplings and magnons", "method": {"name": "r²SCAN linear response, with a classical Monte Carlo", "program": "The DFT code and UppASD 6.0.2", "known_error": "On insulators it came within a fifth of the measured ordering temperature for 10 of 16 in our first test, but within a quarter for only 3 of 11 in a second, where it gave 0.5 to 5 times the measured one."}, "notes": ["The spins are turned slightly, with all the electrons free to relax, and the energy is mapped on E = −Σ J e·e over pairs of unit vectors, so a positive J favours parallel spins.", "The response is on a k-mesh of 600 points, with 152 empty bands and a smearing of 0.1 eV.", "The response leaves out the U with which the crystal was relaxed.", "The Curie–Weiss temperature is much rougher than an ordering temperature, and can have the wrong sign where couplings compete.", "An element's sites are numbered as they come in the structure.", "The remaining notes are on the crystal's structure and ground state.", "In our tests on oxides, the gap in r²SCAN with a U missed measured ones by 0.5 eV on average, and was about as often too wide as too narrow.", "r²SCAN+U can choose the wrong magnetic order, or give one to a crystal that really has none.", "With a U, an order of the d orbitals can distort a crystal far more than it really does."], "values": {"curie_temperature_K": null}, "structure": {"cell": {"a": 5.963, "c": 8.555}, "sites": [["Zn", "2a", 0, 0, 0], ["Fe", "2c", 0, 0.5, 0.25], ["Fe", "8i", 0.2493, 0, 0.3749], ["O", "8i", 0.2311, 0, 0.612], ["O", "8i", 0.268, 0, 0.1363]], "relaxed_in": "r²SCAN+U (U = 2.5 eV on Fe)", "starting_structure": "a calculated one from the Materials Project"}, "ground_state": {"method": "r²SCAN+U", "program": "dft", "energy_above_hull_meV_per_atom": 8, "magnetic_order": "ferrimagnetic"}, "notes_on_the_results": {"notes": ["Since this calculation closes the gap, none of the figures below is given as a value.", "In this calculation it is a metal, although the ground state has a gap, so what follows are a metal's couplings and may be far from the insulator's. Its spins are Fe1 4.39 and Fe2 4.67 μB, with what they induce around them. The moments on O1 (0.12 μB) and O2 (0.32 μB) count as induced, and not as spins.", "The chief couplings in meV, each with the first atom's number of such neighbours and how their spins lie: Fe2–Fe2 +19.4 (1 at 2.97 Å, parallel), +21.3 (1 at 3.00 Å, parallel), +9.5 (4 at 3.00 Å, parallel), −0.9 (8 at 5.18 Å, parallel), −0.7 (4 at 6.01 Å, parallel), −0.4 (4 at 6.01 Å, parallel); Fe1–Fe2 −25.4 (8 at 3.50 Å, opposed), −24.4 (4 at 3.54 Å, opposed). They are chosen by strength, number and nearness, and the strongest left out is Fe1–Fe2 +1.3 (4 at 5.50 Å, opposed).", "All of one atom's couplings add up to: Fe1 +280, Fe2 +134 meV. In such a sum each counts as positive where it favours this order. The model fades them out between 7 and 14 Å, and each sum is of the faded ones, though the chief couplings are given whole. In the model, parallel spins lie 113 meV per spin above this order, with the structure held.", "In the model this order is stable against every small turn, so no spiral, canting or other order lies lower.", "In a classical Monte Carlo (UppASD) it orders at 469 K, against 680 K in mean field. The Curie–Weiss temperature is −218 K. In a ferrimagnet the Curie–Weiss temperature describes only the susceptibility far above the transition, and says little about the transition itself.", "Magnons, by UppASD's linear spin-wave theory without anisotropy: their band is 125 meV wide, and the stiffness D of ħω = Dq² is 154 meV Å². That is an exchange stiffness A of 5.8 pJ/m. The higher magnons would be broadened by the electrons' spin flips.", "The remaining notes are on the crystal's structure and ground state.", "The crystal's structure is within 0.1 Å of space group F-43m.", "The crystal's relaxation began in space group F-43m with 14 atoms in the primitive cell, and didn't keep that symmetry."]}, "run_times": {"this_property": ["r²SCAN single point (14 atoms, 5×5×5 k-mesh, spin-polarised, light settings): 33 s on 4 vCPUs (AMD EPYC).", "r²SCAN single point with exchange couplings (14 atoms, 600 k-points, spin-polarised): 30 min on 16 vCPUs (AMD EPYC).", "UppASD, classical Heisenberg Monte Carlo temperature scan with the model's ground state and spin waves (5 spins and 983 couplings per cell, supercells of some thousands of spins): 17 s on 16 vCPUs (Intel Xeon).", "Together these used 8.2 vCPU-hours."]}}